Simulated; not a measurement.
{"series": "Ions by the loss of H from MHCl, in the gas", "what_changes": "the central atom, M", "about": "These values are gathered from the members' own records, and the series may have further members that aren't given here. A pair of members is compared in the methods that have both. The methods disagree on it if two put it in opposite orders, each by more than any stated margin, and it's otherwise too close to tell if one is within that margin. Signs are counted likewise. A percentage is null where the mean size is within the margin. Agreement between methods doesn't show that they're right.", "quantities": [{"quantity": "the threshold at 0 K of dissociative attachment, with the electron on what is lost, in eV", "methods_and_checks": ["A threshold is the least energy that an electron has to bring for the parts at rest, with no barrier or resonance calculated, and a negative one means that the step gives out energy. Single points in PySCF, in a triple-zeta basis with diffuse functions (quadruple zeta for CCSD(T)), on ωB97X-D3(BJ) structures, with a shared spin–orbit shift and, unless the value is vertical, zero-point energy. A member may never have been made. Each ion has the lowest form that any start reached. Other isomers weren't searched for, and may lie lower. Thresholds of attachment aren't checked against measurements."], "members": [{"member": "e⁻ + MgHCl → MgCl + H⁻", "ωB97M-V": 2.28, "PBE0-D3(BJ)": 2.17, "r²SCAN-D4": 2.13, "B2GP-PLYP-D3(BJ)": 2.31, "CCSD(T)": 2.23}, {"member": "e⁻ + TiHCl → TiCl + H⁻", "ωB97M-V": 2.08, "PBE0-D3(BJ)": 2.06, "r²SCAN-D4": 2.0, "B2GP-PLYP-D3(BJ)": 2.24, "CCSD(T)": 2.16}, {"member": "e⁻ + ZrHCl → ZrCl + H⁻", "note": "The doublet of ZrCl lies too close to its quartet to be sure of its spin.", "ωB97M-V": 2.37, "PBE0-D3(BJ)": 2.37, "r²SCAN-D4": 2.29, "B2GP-PLYP-D3(BJ)": 2.57, "CCSD(T)": 2.45}, {"member": "e⁻ + HfHCl → HfCl + H⁻", "note": "In ωB97M-V, HfHCl is a mixture of spins (⟨S²⟩ is 0.26, against 0.00 for a pure singlet), and no energy is corrected for that. In the reference determinant of B2GP-PLYP-D3(BJ), HfCl is a mixture of spins (⟨S²⟩ is 0.90, against 0.75 for a pure doublet), which makes B2GP-PLYP-D3(BJ) less sure.", "ωB97M-V": 2.11, "PBE0-D3(BJ)": 2.28, "r²SCAN-D4": 2.33, "B2GP-PLYP-D3(BJ)": 2.27, "CCSD(T)": 2.09}, {"member": "e⁻ + TaHCl → TaCl + H⁻", "note": "The methods disagree on the spin of TaCl: the quintet is lower in PBE0-D3(BJ) and r²SCAN-D4, by up to 0.22 eV. The relaxed TaCl is taken as the triplet in every method. The spin–orbit shift, which is only rough for a transition metal's ions, is 0.36 eV for this value. Its own record has more doubts.", "ωB97M-V": 2.01, "PBE0-D3(BJ)": 2.43, "r²SCAN-D4": 2.48, "B2GP-PLYP-D3(BJ)": 2.33, "CCSD(T)": 2.06}, {"member": "e⁻ + MoHCl → MoCl + H⁻", "ωB97M-V": 1.71, "PBE0-D3(BJ)": 1.78, "r²SCAN-D4": 1.76, "B2GP-PLYP-D3(BJ)": 1.89, "CCSD(T)": 1.73}, {"member": "e⁻ + WHCl → WCl + H⁻", "ωB97M-V": 2.27, "PBE0-D3(BJ)": 2.31, "r²SCAN-D4": 2.28, "B2GP-PLYP-D3(BJ)": 2.46, "CCSD(T)": 2.24}, {"member": "e⁻ + RuHCl → RuCl + H⁻", "note": "The methods disagree on the spin of RuHCl: the triplet is lower in ωB97M-V, by up to 0.05 eV. The relaxed RuHCl is taken as the quintet in every method.", "ωB97M-V": 1.49, "PBE0-D3(BJ)": 1.77, "r²SCAN-D4": 1.9, "B2GP-PLYP-D3(BJ)": 1.79, "CCSD(T)": 1.8}, {"member": "e⁻ + CoHCl → CoCl + H⁻", "note": "In the reference determinant of CCSD(T), CoCl is a mixture of spins (⟨S²⟩ is 2.62, against 2.00 for a pure triplet), which makes CCSD(T) and B2GP-PLYP-D3(BJ) less sure. In B2GP-PLYP-D3(BJ), CoCl slid away from the electronic state that it started in.", "ωB97M-V": 1.84, "PBE0-D3(BJ)": 2.07, "r²SCAN-D4": 1.94, "B2GP-PLYP-D3(BJ)": 2.55, "CCSD(T)": 2.14}, {"member": "e⁻ + RhHCl → RhCl + H⁻", "ωB97M-V": 1.7, "PBE0-D3(BJ)": 1.87, "r²SCAN-D4": 1.99, "B2GP-PLYP-D3(BJ)": 1.94, "CCSD(T)": 1.88}, {"member": "e⁻ + IrHCl → IrCl + H⁻", "ωB97M-V": 2.06, "PBE0-D3(BJ)": 2.27, "r²SCAN-D4": 2.22, "B2GP-PLYP-D3(BJ)": 2.31, "CCSD(T)": 2.2}, {"member": "e⁻ + NiHCl → NiCl + H⁻", "note": "In the reference determinant of B2GP-PLYP-D3(BJ), NiCl is a mixture of spins (⟨S²⟩ is 1.59, against 0.75 for a pure doublet), which makes B2GP-PLYP-D3(BJ) less sure. In ωB97M-V and B2GP-PLYP-D3(BJ), NiCl slid away from the electronic state that it started in.", "ωB97M-V": 1.58, "PBE0-D3(BJ)": 1.82, "r²SCAN-D4": 2.03, "B2GP-PLYP-D3(BJ)": 2.38, "CCSD(T)": 1.75}, {"member": "e⁻ + CuHCl → CuCl + H⁻", "ωB97M-V": 0.71, "PBE0-D3(BJ)": 0.89, "r²SCAN-D4": 1.03, "B2GP-PLYP-D3(BJ)": 0.32, "CCSD(T)": 0.66}, {"member": "e⁻ + ZnHCl → ZnCl + H⁻", "ωB97M-V": 2.66, "PBE0-D3(BJ)": 2.66, "r²SCAN-D4": 2.66, "B2GP-PLYP-D3(BJ)": 2.78, "CCSD(T)": 2.71}, {"member": "e⁻ + BHCl → BCl + H⁻", "ωB97M-V": 1.84, "PBE0-D3(BJ)": 2.29, "r²SCAN-D4": 2.33, "B2GP-PLYP-D3(BJ)": 2.26, "CCSD(T)": 1.85}, {"member": "e⁻ + AlHCl → AlCl + H⁻", "ωB97M-V": 0.58, "PBE0-D3(BJ)": 0.96, "r²SCAN-D4": 1.07, "B2GP-PLYP-D3(BJ)": 0.96, "CCSD(T)": 0.76}, {"member": "e⁻ + GaHCl → GaCl + H⁻", "ωB97M-V": 0.15, "PBE0-D3(BJ)": 0.38, "r²SCAN-D4": 0.44, "B2GP-PLYP-D3(BJ)": 0.39, "CCSD(T)": 0.21}, {"member": "e⁻ + InHCl → InCl + H⁻", "ωB97M-V": 0.05, "PBE0-D3(BJ)": 0.2, "r²SCAN-D4": 0.24, "B2GP-PLYP-D3(BJ)": 0.13, "CCSD(T)": 0.0}, {"member": "e⁻ + CHCl → CCl + H⁻", "note": "The methods disagree on the spin of CHCl: the triplet is lower in PBE0-D3(BJ), by up to 0.04 eV. The relaxed CHCl is taken as the singlet in every method. In the reference determinant of CCSD(T), CHCl is a mixture of spins (⟨S²⟩ is 0.42, against 0.00 for a pure singlet), which makes CCSD(T) less sure.", "ωB97M-V": 2.61, "PBE0-D3(BJ)": 2.63, "r²SCAN-D4": 2.67, "B2GP-PLYP-D3(BJ)": 2.74, "CCSD(T)": 2.57}, {"member": "e⁻ + SiHCl → SiCl + H⁻", "ωB97M-V": 2.38, "PBE0-D3(BJ)": 2.36, "r²SCAN-D4": 2.28, "B2GP-PLYP-D3(BJ)": 2.5, "CCSD(T)": 2.38}, {"member": "e⁻ + GeHCl → GeCl + H⁻", "ωB97M-V": 2.01, "PBE0-D3(BJ)": 2.09, "r²SCAN-D4": 2.04, "B2GP-PLYP-D3(BJ)": 2.19, "CCSD(T)": 2.08}, {"member": "e⁻ + SnHCl → SnCl + H⁻", "ωB97M-V": 1.74, "PBE0-D3(BJ)": 1.84, "r²SCAN-D4": 1.78, "B2GP-PLYP-D3(BJ)": 1.91, "CCSD(T)": 1.8}, {"member": "e⁻ + NHCl → NCl + H⁻", "ωB97M-V": 2.55, "PBE0-D3(BJ)": 2.63, "r²SCAN-D4": 2.5, "B2GP-PLYP-D3(BJ)": 2.71, "CCSD(T)": 2.57}, {"member": "e⁻ + PHCl → PCl + H⁻", "ωB97M-V": 2.32, "PBE0-D3(BJ)": 2.38, "r²SCAN-D4": 2.31, "B2GP-PLYP-D3(BJ)": 2.45, "CCSD(T)": 2.3}, {"member": "e⁻ + SbHCl → SbCl + H⁻", "ωB97M-V": 1.76, "PBE0-D3(BJ)": 1.87, "r²SCAN-D4": 1.81, "B2GP-PLYP-D3(BJ)": 1.92, "CCSD(T)": 1.76}, {"member": "e⁻ + HOCl → ClO + H⁻", "ωB97M-V": 3.22, "PBE0-D3(BJ)": 3.22, "r²SCAN-D4": 3.08, "B2GP-PLYP-D3(BJ)": 3.44, "CCSD(T)": 3.31}, {"member": "e⁻ + SeHCl → SeCl + H⁻", "ωB97M-V": 2.21, "PBE0-D3(BJ)": 2.33, "r²SCAN-D4": 2.26, "B2GP-PLYP-D3(BJ)": 2.4, "CCSD(T)": 2.29}, {"member": "e⁻ + TeHCl → TeCl + H⁻", "ωB97M-V": 1.78, "PBE0-D3(BJ)": 1.92, "r²SCAN-D4": 1.84, "B2GP-PLYP-D3(BJ)": 1.97, "CCSD(T)": 1.85}], "agreement": {"margin": 0.05, "all methods": {"on_each_member's_sign": {"agree": 27, "disagree": 0, "too_close_to_tell": 1}, "on_each_pair's_order": {"agree": 276, "disagree": 50, "too_close_to_tell": 52}}, "PBE0-D3(BJ) against ωB97M-V": {"on_each_member's_sign": {"agree": 27, "disagree": 0, "too_close_to_tell": 1}, "on_each_pair's_order": {"agree": 317, "disagree": 14, "too_close_to_tell": 47}, "mean_difference": 0.135, "mean_absolute_difference_as_percent_of_the_mean_size": 7.8, "mean_absolute_difference_in_changes_between_members_as_percent_of_their_mean_size": 19.8}, "r²SCAN-D4 against ωB97M-V": {"on_each_member's_sign": {"agree": 27, "disagree": 0, "too_close_to_tell": 1}, "on_each_pair's_order": {"agree": 303, "disagree": 28, "too_close_to_tell": 47}, "mean_difference": 0.129, "mean_absolute_difference_as_percent_of_the_mean_size": 9.3, "mean_absolute_difference_in_changes_between_members_as_percent_of_their_mean_size": 29.2}, "B2GP-PLYP-D3(BJ) against ωB97M-V": {"on_each_member's_sign": {"agree": 27, "disagree": 0, "too_close_to_tell": 1}, "on_each_pair's_order": {"agree": 314, "disagree": 26, "too_close_to_tell": 38}, "mean_difference": 0.216, "mean_absolute_difference_as_percent_of_the_mean_size": 13.1, "mean_absolute_difference_in_changes_between_members_as_percent_of_their_mean_size": 25.0}, "CCSD(T) against ωB97M-V": {"on_each_member's_sign": {"agree": 27, "disagree": 0, "too_close_to_tell": 1}, "on_each_pair's_order": {"agree": 331, "disagree": 6, "too_close_to_tell": 41}, "mean_difference": 0.0629, "mean_absolute_difference_as_percent_of_the_mean_size": 4.4, "mean_absolute_difference_in_changes_between_members_as_percent_of_their_mean_size": 13.5}}}, {"quantity": "the threshold at 0 K of dissociative ionisation, in eV", "methods_and_checks": ["A threshold is the least energy that an electron has to bring for the parts at rest, with no barrier or resonance calculated, and a negative one means that the step gives out energy. Single points in PySCF, in a triple-zeta basis with diffuse functions (quadruple zeta for CCSD(T)), on ωB97X-D3(BJ) structures, with a shared spin–orbit shift and, unless the value is vertical, zero-point energy. A member may never have been made. Each ion has the lowest form that any start reached. Other isomers weren't searched for, and may lie lower. The check that follows covers only the members that are marked as within it. On 16 measured thresholds of dissociative ionisation (of halomethanes, three hydrides and three carbonyls), ωB97M-V is off by a mean of 0.25 eV (2.1%), which passes the limit of 3% that was set beforehand, as do its trends."], "members": [{"member": "e⁻ + MgHCl → MgCl⁺ + H + 2 e⁻", "ωB97M-V": 10.67, "PBE0-D3(BJ)": 10.58, "r²SCAN-D4": 10.6, "B2GP-PLYP-D3(BJ)": 10.58, "CCSD(T)": 10.65}, {"member": "e⁻ + TiHCl → TiCl⁺ + H + 2 e⁻", "ωB97M-V": 9.76, "PBE0-D3(BJ)": 9.7, "r²SCAN-D4": 9.86, "B2GP-PLYP-D3(BJ)": 9.71, "CCSD(T)": 9.89}, {"member": "e⁻ + ZrHCl → ZrCl⁺ + H + 2 e⁻", "ωB97M-V": 9.65, "PBE0-D3(BJ)": 9.58, "r²SCAN-D4": 9.63, "B2GP-PLYP-D3(BJ)": 9.54, "CCSD(T)": 9.65}, {"member": "e⁻ + HfHCl → HfCl⁺ + H + 2 e⁻", "note": "In ωB97M-V, HfHCl is a mixture of spins (⟨S²⟩ is 0.26, against 0.00 for a pure singlet), and no energy is corrected for that. In ωB97M-V, HfCl⁺ is a mixture of spins (⟨S²⟩ is 0.39, against 0.00 for a pure singlet), and no energy is corrected for that.", "ωB97M-V": 9.86, "PBE0-D3(BJ)": 9.78, "r²SCAN-D4": 9.84, "B2GP-PLYP-D3(BJ)": 9.75, "CCSD(T)": 9.89}, {"member": "e⁻ + TaHCl → TaCl⁺ + H + 2 e⁻", "note": "The doublet of TaHCl lies too close to its quartet to be sure of its spin.", "ωB97M-V": 10.38, "PBE0-D3(BJ)": 10.28, "r²SCAN-D4": 10.32, "B2GP-PLYP-D3(BJ)": 10.25, "CCSD(T)": 10.34}, {"member": "e⁻ + MoHCl → MoCl⁺ + H + 2 e⁻", "ωB97M-V": 10.47, "PBE0-D3(BJ)": 10.5, "r²SCAN-D4": 10.75, "B2GP-PLYP-D3(BJ)": 10.43, "CCSD(T)": 10.59}, {"member": "e⁻ + WHCl → WCl⁺ + H + 2 e⁻", "ωB97M-V": 10.94, "PBE0-D3(BJ)": 10.87, "r²SCAN-D4": 10.94, "B2GP-PLYP-D3(BJ)": 10.81, "CCSD(T)": 10.87}, {"member": "e⁻ + RuHCl → RuCl⁺ + H + 2 e⁻", "note": "The methods disagree on the spin of RuHCl: the triplet is lower in ωB97M-V, by up to 0.05 eV. The relaxed RuHCl is taken as the quintet in every method.", "ωB97M-V": 10.55, "PBE0-D3(BJ)": 10.5, "r²SCAN-D4": 10.63, "B2GP-PLYP-D3(BJ)": 10.47, "CCSD(T)": 10.64}, {"member": "e⁻ + CoHCl → CoCl⁺ + H + 2 e⁻", "ωB97M-V": 11.35, "PBE0-D3(BJ)": 11.24, "r²SCAN-D4": 11.32, "B2GP-PLYP-D3(BJ)": 11.32, "CCSD(T)": 11.41}, {"member": "e⁻ + RhHCl → RhCl⁺ + H + 2 e⁻", "ωB97M-V": 11.48, "PBE0-D3(BJ)": 11.36, "r²SCAN-D4": 11.45, "B2GP-PLYP-D3(BJ)": 11.5, "CCSD(T)": 11.55}, {"member": "e⁻ + IrHCl → IrCl⁺ + H + 2 e⁻", "ωB97M-V": 11.85, "PBE0-D3(BJ)": 11.82, "r²SCAN-D4": 11.94, "B2GP-PLYP-D3(BJ)": 11.91, "CCSD(T)": 11.95}, {"member": "e⁻ + NiHCl → NiCl⁺ + H + 2 e⁻", "ωB97M-V": 11.56, "PBE0-D3(BJ)": 11.46, "r²SCAN-D4": 11.53, "B2GP-PLYP-D3(BJ)": 11.59, "CCSD(T)": 11.64}, {"member": "e⁻ + CuHCl → CuCl⁺ + H + 2 e⁻", "ωB97M-V": 11.51, "PBE0-D3(BJ)": 11.42, "r²SCAN-D4": 11.54, "B2GP-PLYP-D3(BJ)": 10.95, "CCSD(T)": 11.52}, {"member": "e⁻ + ZnHCl → ZnCl⁺ + H + 2 e⁻", "ωB97M-V": 12.3, "PBE0-D3(BJ)": 12.22, "r²SCAN-D4": 12.47, "B2GP-PLYP-D3(BJ)": 12.2, "CCSD(T)": 12.3}, {"member": "e⁻ + BHCl → BCl⁺ + H + 2 e⁻", "ωB97M-V": 12.53, "PBE0-D3(BJ)": 12.58, "r²SCAN-D4": 12.56, "B2GP-PLYP-D3(BJ)": 12.5, "CCSD(T)": 12.57}, {"member": "e⁻ + AlHCl → AlCl⁺ + H + 2 e⁻", "ωB97M-V": 10.63, "PBE0-D3(BJ)": 10.68, "r²SCAN-D4": 10.72, "B2GP-PLYP-D3(BJ)": 10.6, "CCSD(T)": 10.73}, {"member": "e⁻ + GaHCl → GaCl⁺ + H + 2 e⁻", "ωB97M-V": 10.84, "PBE0-D3(BJ)": 10.78, "r²SCAN-D4": 10.95, "B2GP-PLYP-D3(BJ)": 10.74, "CCSD(T)": 10.87}, {"member": "e⁻ + CHCl → CCl⁺ + H + 2 e⁻", "note": "It's within the check. The methods disagree on the spin of CHCl: the triplet is lower in PBE0-D3(BJ), by up to 0.04 eV. The relaxed CHCl is taken as the singlet in every method. In the reference determinant of CCSD(T), CHCl is a mixture of spins (⟨S²⟩ is 0.42, against 0.00 for a pure singlet), which makes CCSD(T) less sure.", "ωB97M-V": 12.16, "PBE0-D3(BJ)": 12.29, "r²SCAN-D4": 12.45, "B2GP-PLYP-D3(BJ)": 12.14, "CCSD(T)": 12.08}, {"member": "e⁻ + SiHCl → SiCl⁺ + H + 2 e⁻", "ωB97M-V": 10.26, "PBE0-D3(BJ)": 10.39, "r²SCAN-D4": 10.44, "B2GP-PLYP-D3(BJ)": 10.28, "CCSD(T)": 10.4}, {"member": "e⁻ + GeHCl → GeCl⁺ + H + 2 e⁻", "ωB97M-V": 10.08, "PBE0-D3(BJ)": 10.1, "r²SCAN-D4": 10.19, "B2GP-PLYP-D3(BJ)": 10.04, "CCSD(T)": 10.17}, {"member": "e⁻ + SnHCl → SnCl⁺ + H + 2 e⁻", "ωB97M-V": 9.66, "PBE0-D3(BJ)": 9.61, "r²SCAN-D4": 9.7, "B2GP-PLYP-D3(BJ)": 9.55, "CCSD(T)": 9.68}, {"member": "e⁻ + NHCl → NCl⁺ + H + 2 e⁻", "ωB97M-V": 14.12, "PBE0-D3(BJ)": 14.22, "r²SCAN-D4": 14.21, "B2GP-PLYP-D3(BJ)": 14.07, "CCSD(T)": 14.05}, {"member": "e⁻ + PHCl → PCl⁺ + H + 2 e⁻", "ωB97M-V": 12.11, "PBE0-D3(BJ)": 12.23, "r²SCAN-D4": 12.3, "B2GP-PLYP-D3(BJ)": 12.11, "CCSD(T)": 12.2}, {"member": "e⁻ + SbHCl → SbCl⁺ + H + 2 e⁻", "ωB97M-V": 10.87, "PBE0-D3(BJ)": 10.87, "r²SCAN-D4": 10.96, "B2GP-PLYP-D3(BJ)": 10.77, "CCSD(T)": 10.86}, {"member": "e⁻ + HOCl → ClO⁺ + H + 2 e⁻", "ωB97M-V": 14.79, "PBE0-D3(BJ)": 14.59, "r²SCAN-D4": 14.43, "B2GP-PLYP-D3(BJ)": 14.67, "CCSD(T)": 14.84}, {"member": "e⁻ + SeHCl → SeCl⁺ + H + 2 e⁻", "ωB97M-V": 12.3, "PBE0-D3(BJ)": 12.19, "r²SCAN-D4": 12.18, "B2GP-PLYP-D3(BJ)": 12.18, "CCSD(T)": 12.35}, {"member": "e⁻ + TeHCl → TeCl⁺ + H + 2 e⁻", "ωB97M-V": 11.43, "PBE0-D3(BJ)": 11.33, "r²SCAN-D4": 11.3, "B2GP-PLYP-D3(BJ)": 11.29, "CCSD(T)": 11.42}], "agreement": {"margin": 0.05, "all methods": {"on_each_member's_sign": {"agree": 27, "disagree": 0}, "on_each_pair's_order": {"agree": 328, "disagree": 10, "too_close_to_tell": 13}}, "PBE0-D3(BJ) against ωB97M-V": {"on_each_member's_sign": {"agree": 27, "disagree": 0}, "on_each_pair's_order": {"agree": 336, "disagree": 3, "too_close_to_tell": 12}, "mean_difference": -0.0348, "mean_absolute_difference_as_percent_of_the_mean_size": 0.7, "mean_absolute_difference_in_changes_between_members_as_percent_of_their_mean_size": 6.9}, "r²SCAN-D4 against ωB97M-V": {"on_each_member's_sign": {"agree": 27, "disagree": 0}, "on_each_pair's_order": {"agree": 331, "disagree": 5, "too_close_to_tell": 15}, "mean_difference": 0.0407, "mean_absolute_difference_as_percent_of_the_mean_size": 0.9, "mean_absolute_difference_in_changes_between_members_as_percent_of_their_mean_size": 10.5}, "B2GP-PLYP-D3(BJ) against ωB97M-V": {"on_each_member's_sign": {"agree": 27, "disagree": 0}, "on_each_pair's_order": {"agree": 335, "disagree": 2, "too_close_to_tell": 14}, "mean_difference": -0.08, "mean_absolute_difference_as_percent_of_the_mean_size": 0.8, "mean_absolute_difference_in_changes_between_members_as_percent_of_their_mean_size": 7.0}, "CCSD(T) against ωB97M-V": {"on_each_member's_sign": {"agree": 27, "disagree": 0}, "on_each_pair's_order": {"agree": 336, "disagree": 1, "too_close_to_tell": 14}, "mean_difference": 0.037, "mean_absolute_difference_as_percent_of_the_mean_size": 0.5, "mean_absolute_difference_in_changes_between_members_as_percent_of_their_mean_size": 5.2}}}, {"quantity": "the threshold at 0 K of dissociative attachment, with the electron on what remains, in eV", "methods_and_checks": ["A threshold is the least energy that an electron has to bring for the parts at rest, with no barrier or resonance calculated, and a negative one means that the step gives out energy. Single points in PySCF, in a triple-zeta basis with diffuse functions (quadruple zeta for CCSD(T)), on ωB97X-D3(BJ) structures, with a shared spin–orbit shift and, unless the value is vertical, zero-point energy. A member may never have been made. Each ion has the lowest form that any start reached. Other isomers weren't searched for, and may lie lower. Thresholds of attachment aren't checked against measurements."], "members": [{"member": "e⁻ + MgHCl → MgCl⁻ + H", "ωB97M-V": 1.42, "PBE0-D3(BJ)": 1.25, "r²SCAN-D4": 1.43, "B2GP-PLYP-D3(BJ)": 1.34, "CCSD(T)": 1.36}, {"member": "e⁻ + TiHCl → TiCl⁻ + H", "ωB97M-V": 1.68, "PBE0-D3(BJ)": 1.67, "r²SCAN-D4": 1.8, "B2GP-PLYP-D3(BJ)": 1.61, "CCSD(T)": 1.6}, {"member": "e⁻ + ZrHCl → ZrCl⁻ + H", "note": "In the reference determinant of B2GP-PLYP-D3(BJ), ZrCl⁻ is a mixture of spins (⟨S²⟩ is 2.22, against 2.00 for a pure triplet), which makes B2GP-PLYP-D3(BJ) less sure.", "ωB97M-V": 2.0, "PBE0-D3(BJ)": 2.01, "r²SCAN-D4": 2.07, "B2GP-PLYP-D3(BJ)": 2.0, "CCSD(T)": 1.88}, {"member": "e⁻ + HfHCl → HfCl⁻ + H", "note": "In ωB97M-V, HfHCl is a mixture of spins (⟨S²⟩ is 0.26, against 0.00 for a pure singlet), and no energy is corrected for that.", "ωB97M-V": 2.55, "PBE0-D3(BJ)": 2.36, "r²SCAN-D4": 2.42, "B2GP-PLYP-D3(BJ)": 2.42, "CCSD(T)": 2.43}, {"member": "e⁻ + TaHCl → TaCl⁻ + H", "note": "The spin–orbit shift, which is only rough for a transition metal's ions, is 0.33 eV for this value. The doublet of TaHCl lies too close to its quartet to be sure of its spin.", "ωB97M-V": 1.64, "PBE0-D3(BJ)": 1.79, "r²SCAN-D4": 1.9, "B2GP-PLYP-D3(BJ)": 1.67, "CCSD(T)": 1.64}, {"member": "e⁻ + MoHCl → MoCl⁻ + H", "note": "The quintet of MoCl⁻ lies too close to its septet to be sure of its spin.", "ωB97M-V": 1.35, "PBE0-D3(BJ)": 1.22, "r²SCAN-D4": 1.26, "B2GP-PLYP-D3(BJ)": 1.32, "CCSD(T)": 1.22}, {"member": "e⁻ + WHCl → WCl⁻ + H", "ωB97M-V": 1.35, "PBE0-D3(BJ)": 1.54, "r²SCAN-D4": 1.67, "B2GP-PLYP-D3(BJ)": 1.42, "CCSD(T)": 1.29}, {"member": "e⁻ + RuHCl → RuCl⁻ + H", "note": "The methods disagree on the spin of RuHCl: the triplet is lower in ωB97M-V, by up to 0.05 eV. The relaxed RuHCl is taken as the quintet in every method.", "ωB97M-V": 1.01, "PBE0-D3(BJ)": 1.03, "r²SCAN-D4": 1.06, "B2GP-PLYP-D3(BJ)": 0.9, "CCSD(T)": 0.95}, {"member": "e⁻ + CoHCl → CoCl⁻ + H", "ωB97M-V": 1.24, "PBE0-D3(BJ)": 1.19, "r²SCAN-D4": 1.05, "B2GP-PLYP-D3(BJ)": 1.36, "CCSD(T)": 1.28}, {"member": "e⁻ + RhHCl → RhCl⁻ + H", "note": "In ωB97M-V, RhCl⁻ is a mixture of spins (⟨S²⟩ is 1.00, against 0.75 for a pure doublet), and no energy is corrected for that.", "ωB97M-V": 0.95, "PBE0-D3(BJ)": 0.95, "r²SCAN-D4": 1.03, "B2GP-PLYP-D3(BJ)": 1.04, "CCSD(T)": 1.02}, {"member": "e⁻ + IrHCl → IrCl⁻ + H", "note": "The doublet of IrCl⁻ lies too close to its quartet to be sure of its spin.", "ωB97M-V": 1.07, "PBE0-D3(BJ)": 1.01, "r²SCAN-D4": 0.95, "B2GP-PLYP-D3(BJ)": 0.95, "CCSD(T)": 0.93}, {"member": "e⁻ + NiHCl → NiCl⁻ + H", "note": "The methods disagree on the spin of NiCl⁻: the singlet is lower in B2GP-PLYP-D3(BJ), by up to 0.49 eV. The relaxed NiCl⁻ is taken as the triplet in every method.", "ωB97M-V": 1.0, "PBE0-D3(BJ)": 0.97, "r²SCAN-D4": 1.07, "B2GP-PLYP-D3(BJ)": 1.21, "CCSD(T)": 1.07}, {"member": "e⁻ + CuHCl → CuCl⁻ + H", "ωB97M-V": 0.19, "PBE0-D3(BJ)": 0.08, "r²SCAN-D4": 0.14, "B2GP-PLYP-D3(BJ)": -0.49, "CCSD(T)": 0.05}, {"member": "e⁻ + ZnHCl → ZnCl⁻ + H", "ωB97M-V": 1.27, "PBE0-D3(BJ)": 1.19, "r²SCAN-D4": 1.29, "B2GP-PLYP-D3(BJ)": 1.18, "CCSD(T)": 1.28}, {"member": "e⁻ + BHCl → BCl⁻ + H", "ωB97M-V": 2.73, "PBE0-D3(BJ)": 2.76, "r²SCAN-D4": 2.81, "B2GP-PLYP-D3(BJ)": 2.83, "CCSD(T)": 2.7}, {"member": "e⁻ + AlHCl → AlCl⁻ + H", "ωB97M-V": 1.33, "PBE0-D3(BJ)": 1.27, "r²SCAN-D4": 1.42, "B2GP-PLYP-D3(BJ)": 1.38, "CCSD(T)": 1.34}, {"member": "e⁻ + GaHCl → GaCl⁻ + H", "ωB97M-V": 0.76, "PBE0-D3(BJ)": 0.7, "r²SCAN-D4": 0.8, "B2GP-PLYP-D3(BJ)": 0.74, "CCSD(T)": 0.74}, {"member": "e⁻ + CHCl → CCl⁻ + H", "note": "The methods disagree on the spin of CHCl: the triplet is lower in PBE0-D3(BJ), by up to 0.04 eV. The relaxed CHCl is taken as the singlet in every method. In the reference determinant of CCSD(T), CHCl is a mixture of spins (⟨S²⟩ is 0.42, against 0.00 for a pure singlet), which makes CCSD(T) less sure.", "ωB97M-V": 2.21, "PBE0-D3(BJ)": 1.95, "r²SCAN-D4": 1.99, "B2GP-PLYP-D3(BJ)": 2.07, "CCSD(T)": 2.13}, {"member": "e⁻ + SiHCl → SiCl⁻ + H", "ωB97M-V": 2.03, "PBE0-D3(BJ)": 1.64, "r²SCAN-D4": 1.59, "B2GP-PLYP-D3(BJ)": 1.84, "CCSD(T)": 1.88}, {"member": "e⁻ + GeHCl → GeCl⁻ + H", "ωB97M-V": 1.55, "PBE0-D3(BJ)": 1.35, "r²SCAN-D4": 1.32, "B2GP-PLYP-D3(BJ)": 1.46, "CCSD(T)": 1.5}, {"member": "e⁻ + SnHCl → SnCl⁻ + H", "ωB97M-V": 1.2, "PBE0-D3(BJ)": 1.04, "r²SCAN-D4": 1.01, "B2GP-PLYP-D3(BJ)": 1.12, "CCSD(T)": 1.15}, {"member": "e⁻ + NHCl → NCl⁻ + H", "note": "In ωB97M-V the form found of NCl⁻ lies 0.07 eV above N and Cl⁻, so it's at best metastable, and a loose complex of those would be lower.", "ωB97M-V": 2.63, "PBE0-D3(BJ)": 2.64, "r²SCAN-D4": 2.63, "B2GP-PLYP-D3(BJ)": 2.59, "CCSD(T)": 2.63}, {"member": "e⁻ + PHCl → PCl⁻ + H", "ωB97M-V": 1.9, "PBE0-D3(BJ)": 1.88, "r²SCAN-D4": 1.93, "B2GP-PLYP-D3(BJ)": 1.88, "CCSD(T)": 1.88}, {"member": "e⁻ + SbHCl → SbCl⁻ + H", "ωB97M-V": 0.97, "PBE0-D3(BJ)": 0.96, "r²SCAN-D4": 1.03, "B2GP-PLYP-D3(BJ)": 0.96, "CCSD(T)": 0.97}, {"member": "e⁻ + HOCl → ClO⁻ + H", "ωB97M-V": 1.79, "PBE0-D3(BJ)": 1.74, "r²SCAN-D4": 1.7, "B2GP-PLYP-D3(BJ)": 1.7, "CCSD(T)": 1.78}, {"member": "e⁻ + SeHCl → SeCl⁻ + H", "ωB97M-V": 0.58, "PBE0-D3(BJ)": 0.58, "r²SCAN-D4": 0.6, "B2GP-PLYP-D3(BJ)": 0.53, "CCSD(T)": 0.58}, {"member": "e⁻ + TeHCl → TeCl⁻ + H", "ωB97M-V": 0.24, "PBE0-D3(BJ)": 0.24, "r²SCAN-D4": 0.28, "B2GP-PLYP-D3(BJ)": 0.21, "CCSD(T)": 0.25}], "agreement": {"margin": 0.05, "all methods": {"on_each_member's_sign": {"agree": 26, "disagree": 1}, "on_each_pair's_order": {"agree": 299, "disagree": 23, "too_close_to_tell": 29}}, "PBE0-D3(BJ) against ωB97M-V": {"on_each_member's_sign": {"agree": 27, "disagree": 0}, "on_each_pair's_order": {"agree": 321, "disagree": 6, "too_close_to_tell": 24}, "mean_difference": -0.0604, "mean_absolute_difference_as_percent_of_the_mean_size": 6.3, "mean_absolute_difference_in_changes_between_members_as_percent_of_their_mean_size": 16.9}, "r²SCAN-D4 against ωB97M-V": {"on_each_member's_sign": {"agree": 27, "disagree": 0}, "on_each_pair's_order": {"agree": 308, "disagree": 17, "too_close_to_tell": 26}, "mean_difference": -0.0144, "mean_absolute_difference_as_percent_of_the_mean_size": 8.0, "mean_absolute_difference_in_changes_between_members_as_percent_of_their_mean_size": 22.6}, "B2GP-PLYP-D3(BJ) against ωB97M-V": {"on_each_member's_sign": {"agree": 26, "disagree": 1}, "on_each_pair's_order": {"agree": 322, "disagree": 5, "too_close_to_tell": 24}, "mean_difference": -0.0519, "mean_absolute_difference_as_percent_of_the_mean_size": 7.1, "mean_absolute_difference_in_changes_between_members_as_percent_of_their_mean_size": 19.1}, "CCSD(T) against ωB97M-V": {"on_each_member's_sign": {"agree": 26, "disagree": 0, "too_close_to_tell": 1}, "on_each_pair's_order": {"agree": 326, "disagree": 5, "too_close_to_tell": 20}, "mean_difference": -0.0411, "mean_absolute_difference_as_percent_of_the_mean_size": 4.0, "mean_absolute_difference_in_changes_between_members_as_percent_of_their_mean_size": 9.6}}}]}